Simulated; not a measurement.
{"formula": "V5Se4", "space_group": "C2/m", "property": "relaxed structure and formation energy", "method": {"name": "r²SCAN", "program": "dft", "known_error": "On magnetic metals in our tests, it missed measured formation enthalpies by 0.08 eV per atom and volumes by 2% on average. Its competing phases and elements may have used any of our builds. Put on one zero, their energies agreed within 0.13 meV per atom in nine of ten, but about one magnetic run in fifty ended in another state."}, "notes": ["A learned potential took the relaxation's first steps, and DFT finished it. No distortion of lower symmetry was looked for, except any that an order of spins or orbitals brings, so the crystal may be unstable against one.", "The hull is built from a list of measured and predicted phases of these elements, in the same method. Most of those were relaxed by a learned potential and then loosely by DFT, which in a few left the potential's cell as it was.", "In our tests the cohesive energies of 22 transition metals missed by 0.4 eV per atom on average, and a compound carries its elements' errors in proportion.", "A label such as V1 counts that element's sites, in the structure's order.", "The formation energy is relative to bcc V and trigonal Se.", "r²SCAN can give a metal moments that are too large, or that the real one lacks, and can choose the wrong order.", "r²SCAN's large moments on V made several metals' volumes over 5% too large in our tests."], "caution": "Some of these results are doubtful; see the notes after them.", "structure": {"cell": {"a": 12.832, "b": 3.817, "c": 9.035, "beta": 131.63}, "sites": [["V", "2a", 0, 0, 0], ["V", "4i", 0.3078, 0, 0.6912], ["V", "4i", 0.4053, 0, 0.0727], ["Se", "4i", 0.0652, 0, 0.339], ["Se", "4i", 0.2628, 0, 0.1903]], "relaxed_in": "r²SCAN", "before_relaxation": {"source": "a calculated one from the Materials Project", "space_group": "I4/m", "cell": {"a": 9.275, "c": 3.336}, "sites": [["V", "2a", 0, 0, 0], ["V", "8h", 0.3081, 0.3825, 0], ["Se", "8h", 0.0642, 0.2772, 0]]}}, "values": {"formation_energy_eV_per_atom": -0.879, "energy_above_hull_meV_per_atom": 63, "cohesive_energy_eV_per_atom": 4.6, "band_gap_eV": 0.0, "states_at_fermi_level_per_eV_per_atom": 0.02, "unenhanced_sommerfeld_coefficient_mJ_per_K2_per_mol_of_atoms": 0.06, "density_g_per_cm3": 5.73, "volume_Å3_per_atom": 18.38, "magnetic_order": "antiferromagnetic", "kind_of_order_is_decided_in_this_method": true, "net_moment_μB_per_formula_unit": 0.0, "dimensions_of_bonding": 3, "is_polar": false, "nearest_neighbours_Å": {"V–Se": 2.57, "V–V": 2.57}, "neighbours": {"V1": "8 V (4 at 2.57 and 4 at 2.89 Å) and 4 Se (2 at 2.57 and 2 at 2.58 Å)", "V2": "5 Se (1 at 2.58, 2 at 2.63 and 2 at 2.64 Å) and 6 V (4 at 2.77 to 2.89 and 2 at 3.31 Å)", "V3": "4 V (2 at 2.57, 1 at 2.77 and 1 at 2.78 Å) and 5 Se (3 at 2.66 and 2 at 2.67 Å)", "Se1": "6 V (2 at 2.58, 2 at 2.64 and 2 at 2.66 Å)", "Se2": "6 V at 2.57 to 2.67 Å"}, "lowest_mixture_of_other_formulas": [{"formula": "VSe", "space_group": "P6_3/mmc", "share_of_atoms": 0.889, "formation_energy_eV_per_atom": -1.059, "structure_is_from": "the Materials Project"}, {"formula": "V", "share_of_atoms": 0.111}], "energy_above_that_mixture_meV_per_atom": 63}, "notes_on_the_results": {"notes": ["The states at the Fermi level are averaged over about 0.1 eV. Its bands overlap so little that this average may be what gives it most of them, so they and the Sommerfeld coefficient are only rough.", "The crystal's relaxation began in space group I4/m with 9 atoms in the primitive cell, and didn't keep that symmetry.", "Through its 4 Se, V1 shares edges with 8 V, and corners with 4 V (V–Se–V 130 to 133°). Through their 5 Se, V2 and V3 each share edges with 8 V, and corners with 9 V (V–Se–V 126 to 134°).", "Another structure of this formula, one from the Materials Project in space group I4/m, lies 7 meV per atom above the crystal.", "Any gap is under 0.05 eV, as the valence and conduction bands touch or nearly do. They are at most 0.02 eV apart.", "Its bands, in r²SCAN, touch or overlap only slightly, and that functional can close a real gap."]}, "run_times": {"relaxation_and_ground_state": ["r²SCAN single point, 8 runs (spin-polarised): from 19 s (9 atoms, 81 k-points) to 2.2 min (18 atoms, 160 k-points, light settings) on 4 vCPUs, summing to 11 min.", "r²SCAN relaxation, 3 runs (spin-polarised): from 19 s (18 atoms, 120 k-points, 2 steps) to 30 s (9 atoms, 324 k-points, 13 steps) on 16 vCPUs, summing to 74 s.", "r²SCAN relaxation, 6 runs (spin-polarised): from 37 s (9 atoms, 135 k-points, 7 steps) to 6.0 min (18 atoms, 60 k-points, 7 steps) on 4 vCPUs, summing to 14 min.", "r²SCAN relaxation, 2 runs (spin-polarised): 3 s (9 atoms, 240 k-points, 3 steps) and 5 s (18 atoms, 60 k-points, 8 steps) on one H100 GPU.", "r²SCAN single point, 24 runs: from 7 s (9 atoms, 324 k-points, light settings) to 2.3 min (18 atoms, 160 k-points, spin-polarised, light settings) on 4 vCPUs, summing to 20 min.", "r²SCAN single point, 4 runs (spin-polarised, light settings): from 7 s (9 atoms, 324 k-points) to 23 s (18 atoms, 180 k-points) on 16 vCPUs (AMD EPYC), summing to 67 s.", "r²SCAN single point with band energies, 2 runs (18 atoms, 324 k-points, spin-polarised): 41 s (bands at 30 k-points) and 52 s (bands at 205 k-points) on 16 vCPUs.", "Together these used 4.1 vCPU-hours and 9 s of an H100."]}}